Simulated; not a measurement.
{"formula": "BaLaRuIn2", "space_group": "P4/mmm", "property": "optical response and colour of a metal", "method": {"name": "r²SCAN", "program": "dft", "known_error": "In our tests on 21 metals, its reflectance near 633 nm missed the measured one by 4 percentage points in the median, but by 19 to 28 in copper, TiN and AuAl₂, and in an earlier test by 38 in VN."}, "notes": ["The spectrum is that of independent particles, without local fields or spin–orbit coupling. The free electrons' damping isn't calculated, but taken as 0.1 eV. The transitions between bands are smeared by 0.1 eV, and their lifetimes, which would smooth peaks and dips, are left out.", "A reflectance is a flat surface's at normal incidence, and the colour is that of its mirror reflection in daylight. They and ε are means over polarisations. The film is free-standing and has that mean ε, and the sunlight is AM1.5G. The sphere is far smaller than the wavelength, and a value for a range is a mean over photon energy.", "r²SCAN misplaces the f levels of La, so the transitions from or to them are unreliable.", "The lowest plasmon is taken as the first energy at which ε₁ rises through zero with an ε₂ under 2, or under 5 if that zero is sharp. The strongest peak of energy loss can lie far higher. Over 8 eV ε₁ often grazes zero, so the plasmon can be many eV wide, and another zero could have counted. Its energy hasn't been tested against measurement."], "values": {"unscreened_plasma_energy_of_free_electrons_eV": 3.58, "least_unscreened_plasma_energy_over_polarisations_eV": 3.09, "polarisation_of_plasmon_and_onset": "along c", "lowest_plasmon_eV": 12.2, "interband_onset_eV": null, "reflectance_percent": {"450 nm": 45, "550 nm": 46, "633 nm": 41, "650 nm": 41}, "permittivity_at_633_nm": {"ε1": 7.4, "ε2": 13}, "interband_ε2": {"0.5 eV": 19, "0.75 eV": 13, "1 eV": 13, "1.25 eV": 12, "1.5 eV": 11, "2 eV": 13, "3 eV": 14, "5 eV": 5.9}, "colour_CIELAB": {"L*": 73, "a*": -6, "b*": -1, "C*": 6}, "sunlight_absorbed_by_an_opaque_piece_percent": 53, "daylight_through_a_10_nm_film_percent": 28, "width_of_hyperbolic_range_eV": 0.0, "absorption_of_a_small_sphere_in_water_um2_per_um3": {"400 to 700 nm": 14, "700 to 1350 nm": 7.3}, "mean_interband_ε2_from_800_to_2500_nm": 13}, "structure": {"cell": {"a": 5.409, "c": 5.171}, "sites": [["Ba", "1a", 0, 0, 0], ["La", "1c", 0.5, 0.5, 0], ["Ru", "1d", 0.5, 0.5, 0.5], ["In", "2e", 0, 0.5, 0.5]], "relaxed_in": "r²SCAN", "starting_structure": "a calculated one from the Alexandria database"}, "ground_state": {"method": "r²SCAN", "program": "dft", "energy_above_hull_meV_per_atom": 79, "magnetic_order": "none"}, "notes_on_the_results": {"notes": ["The free electrons' plasma energy is 3.58 eV (3.1 across c and 4.4 along c). The plasmon is given for light polarised along c, where the crystal conducts best. That polarisation's ε₁ first rises through zero at 1.44 eV, but with an ε₂ of 10 that is too damped to count as a plasmon. The lowest zero that is sharp, or has little loss, is the plasmon at 12.20 eV.", "Up to 8 eV, the mean ε₂ of the transitions between bands has a local peak of 19 at 2.3 eV. For light polarised along c, the ε₂ of the transitions between bands is already over 1 at 0.3 eV, the lowest energy that is looked at, so no onset is given. A clear window, in which it stays under 1 just above the plasmon, is looked for only where the plasmon lies under 5 eV.", "At 633 nm, depending on the polarisation, it reflects 42% across c and 38% along c, a contrast of 3 points by the unrounded values.", "Between 0.5 and 5 eV, a small sphere of it in water absorbs with its most prominent peak at 1.40 eV, where its cross-section for each volume is 9.2 μm² per μm³ and ε is −1.5 + 11i for the polarisation that absorbs most. By 5 eV that cross-section has risen further, to 87. The sphere's plasmon needs ε₁ near −3.5 and a small ε₂.", "From 2.36 eV to 3.05 eV, ε₁ is negative for one polarisation and positive for another, and that is the widest of several such stretches. But to count as hyperbolic it has to be larger in size than ε₂ in both, and no such range is 0.05 eV wide. Within that stretch it comes nearest at 2.48 eV, where ε is 4.7 + 14i across c and −4.6 + 18i along c."]}, "run_times": {"this_property": ["r²SCAN single point with independent-particle optics (5 atoms, 384 k-points, 96-point k-mesh for the optics, 96 bands, k·p interpolation between the k-points): 39 s on 4 vCPUs (AMD EPYC)."]}}